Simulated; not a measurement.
{"material": "amorphous Si₅₇Zr₂₂Mg₂₁ oxynitride with 5% N", "nominal_atomic_percent": {"Mg": 7.65, "N": 3.18, "O": 60.41, "Si": 20.75, "Zr": 8.01}, "how_its_cells_were_made": "The learned potential PET-MAD-S 1.6 cooled 6 melts of about 100 atoms (starting temperature 3700 to 4300 K) at 82 to 94 K/ps, with its pressure corrected to DFT's, to 45% of their starting temperature, and then to 300 K in a few ps. VASP, in r²SCAN+rVV10 without spin, then relaxed each glass's atoms and volume at 0 K. Springs kept the hot anions from pairing. So fast a quench leaves more disorder than a real glass has, and the composition may really crystallise or unmix.", "cell": "Number 1 of 6. One cell's values scatter about the glass's.", "atoms_in_the_cell": {"Mg": 8, "N": 4, "O": 60, "Si": 21, "Zr": 8}, "structure": {"method": "A learned potential's quench, last relaxed in r²SCAN+rVV10 by our DFT code.", "cubic_cell_side_angstrom": 10.867, "positions_angstrom": {"Mg": [[9.23, 3.78, 2.13], [5.57, 4.85, 9.55], [7.68, 6.19, 0.84], [10.15, 0.57, 5.62], [4.44, 10.73, 9.11], [10.56, 5.51, 10.72], [1.97, 0.27, 10.77], [3.32, 3.11, 8.93]], "N": [[2.21, 2.57, 1.12], [4.6, 9.4, 4.81], [0.85, 5.16, 5.71], [3.1, 6.0, 4.47]], "O": [[5.58, 9.1, 10.16], [7.29, 3.08, 4.48], [6.32, 2.48, 6.86], [3.92, 7.27, 9.28], [9.43, 9.57, 6.09], [1.44, 6.95, 0.43], [2.9, 3.44, 4.23], [2.25, 9.77, 6.45], [1.43, 3.6, 9.56], [6.97, 9.64, 3.36], [7.53, 4.88, 2.55], [7.13, 5.68, 5.18], [0.25, 1.02, 2.0], [10.62, 3.75, 0.71], [4.7, 0.03, 2.62], [0.45, 1.45, 10.14], [7.02, 8.73, 5.88], [9.37, 6.72, 6.69], [0.32, 6.63, 9.14], [2.21, 8.61, 2.63], [9.11, 10.48, 1.05], [8.26, 1.04, 6.1], [5.24, 4.53, 3.96], [6.03, 0.82, 4.78], [2.43, 6.39, 7.26], [1.9, 0.44, 4.12], [7.18, 0.73, 8.8], [10.83, 3.43, 3.64], [9.58, 3.33, 8.45], [9.21, 4.36, 5.59], [4.78, 1.82, 8.81], [9.53, 10.8, 3.74], [4.82, 7.49, 6.81], [0.64, 6.21, 3.15], [9.58, 6.12, 1.5], [8.59, 5.16, 10.18], [7.7, 5.08, 7.67], [4.02, 7.74, 0.96], [1.95, 9.14, 10.8], [2.28, 2.99, 7.26], [1.13, 7.8, 5.21], [2.5, 0.11, 8.8], [9.09, 7.06, 4.03], [10.16, 8.5, 2.4], [4.11, 4.0, 10.44], [6.42, 0.62, 0.64], [6.0, 6.42, 10.62], [8.63, 1.98, 2.17], [0.99, 8.78, 8.44], [0.27, 0.37, 7.49], [3.87, 0.36, 0.17], [8.33, 9.33, 8.93], [6.93, 3.35, 9.27], [5.56, 9.97, 7.44], [0.04, 2.45, 6.0], [7.96, 8.29, 0.75], [4.4, 5.03, 7.81], [3.54, 4.79, 1.95], [4.8, 2.46, 1.64], [10.34, 8.58, 10.59]], "Si": [[5.62, 10.4, 3.86], [2.44, 8.08, 1.14], [8.33, 4.23, 8.91], [0.88, 2.84, 0.07], [10.09, 6.88, 2.79], [0.87, 8.0, 10.01], [6.84, 4.57, 3.97], [3.68, 3.46, 1.01], [8.34, 5.55, 6.24], [3.71, 4.76, 3.54], [10.67, 3.85, 5.22], [7.0, 1.88, 5.5], [1.47, 6.34, 4.53], [9.45, 8.87, 0.99], [4.95, 7.64, 10.51], [3.93, 6.62, 7.81], [5.39, 8.89, 6.22], [1.53, 10.23, 7.78], [9.54, 0.72, 2.28], [4.95, 0.87, 1.24], [6.3, 2.05, 8.43]], "Zr": [[2.88, 4.52, 6.19], [8.57, 9.0, 4.37], [7.78, 10.14, 7.29], [2.54, 9.47, 4.48], [7.33, 10.07, 10.52], [0.44, 2.34, 8.13], [1.52, 2.1, 3.12], [0.38, 7.06, 7.13]]}}, "density": {"method": "The volume that VASP's r²SCAN+rVV10 gave after the learned potential's quench.", "known_error": "It was 4% from the measured density (root mean square) in 45 oxide glasses and dense films.", "g_per_cm3": 3.27}, "thermal_conductivity": {"method": "Calculated by the harmonic theory of Allen and Feldman, in r²SCAN+rVV10 without spin, by our plane-wave PAW DFT code. That relaxed the cell's atoms again at its volume, to 0.003 eV/Å, and found its force constants by perturbation theory, at 500 eV and Γ. They were interpolated to 4×4×4 wavevectors, with the long-ranged forces of the Born charges. A mode's diffusivity sums its couplings to the others by the heat flux, and we gave that sum's delta function a Gaussian's standard deviation of 1.4 meV, which is four spacings of the lower half of the modes. The modes have Bose–Einstein statistics, and the structure is frozen at every temperature. Anharmonicity, the long free paths of sound waves, any electrons' heat and a film's interfaces are left out.", "known_error": "It usually reads low, and it failed its check on films. For about 55 bulk oxide glasses at room temperature, it gave a median 0.8 of the measured value, and 0.65 to 1.1 for eight in ten. About a quarter of those were measured as diffusivities, which we multiplied by our own heat capacities. For 19 oxide and nitride films the median was 0.8 too, but that range was 0.5 to 1.6, and it predicted the changes between one laboratory's films no better than assuming none. In–Zn and In–Ga–Zn oxides read 0.45 to 0.75, and no oxide of Hf or Zr could be checked. Other temperatures are nearly unchecked, and the cold values can be much lower still, as Si₃N₄'s was at 100 K.", "at_300_k_w_per_m_k": 0.886, "along_x_y_and_z_at_300_k_w_per_m_k": [0.869, 0.762, 1.03], "by_temperature_w_per_m_k": {"100 K": 0.442, "150 K": 0.616, "200 K": 0.736, "250 K": 0.822, "300 K": 0.886, "400 K": 0.972, "500 K": 1.02, "600 K": 1.06}}, "dielectric_response": {"method": "Perturbation theory in r²SCAN+rVV10 by our DFT code, on a shifted 2×2×2 mesh, with the ions' part from the harmonic modes at Γ. One soft mode can dominate that part in a cell.", "known_error": "These weren't themselves checked against measurements. In 356 oxide cells both constants were a median 2% above those of a method in VASP, whose static constant erred by about 25% against measured oxides. That one was 1.6 to 1.8 times too high for five of nine films with much La or Zr, and only 0.4 to 0.6 of the four highest measured constants, those of Nb₂O₅, SrTa₂O₆, LaLuO₃ and a bismuth borate.", "electronic_dielectric_constant": 2.97, "static_dielectric_constant": 8.71, "mean_born_charges_e": {"Mg": 2.15, "N": -2.21, "O": -1.88, "Si": 3.26, "Zr": 4.47}}, "run_times": ["r²SCAN+rVV10 relaxation, perturbation theory with a field and Allen–Feldman sums in our DFT code (101 atoms): 463 s on 16 vCPUs (AMD EPYC)."]}